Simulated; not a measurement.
{"formula": "CaTeO4", "space_group": "P2_1/c", "property": "spin–orbit splittings at the band edges", "method": {"name": "r²SCAN with spin–orbit coupling", "program": "dft", "known_error": "In our tests on 11 semiconductors with no atom heavier than tellurium, r²SCAN's split-off energies were typically 5% under the measured ones (in Carrier and Wei, arXiv:cond-mat/0403409), while its gaps are usually too narrow, and its spin splittings have had only one test against measurement (Sakano et al., arXiv:1205.3005)."}, "notes": ["The bands, and so the gap, were made self-consistent with spin–orbit coupling, with no atom moved.", "The crystal has an inversion, which with time reversal keeps every level twofold, so no band's spins are split.", "Coordinates of k are in the reciprocal axes of the conventional cell.", "The remaining notes are on the crystal's structure and ground state.", "The gap in r²SCAN is typically 20 to 30% too narrow, by our tests."], "values": {"r²SCAN_gap_without_the_coupling_eV": 2.41, "r²SCAN_gap_with_the_coupling_eV": 2.41, "valence_top_at": "zone-boundary point k = (0.5, 0, 0)", "conduction_bottom_at": "Γ", "valence_spin_splitting_meV": 0, "valence_spin_splitting_coefficient_α_eV_Å": 0, "conduction_spin_splitting_meV": 0, "conduction_spin_splitting_coefficient_α_eV_Å": 0}, "structure": {"cell": {"a": 5.828, "b": 4.957, "c": 5.563, "beta": 106.06}, "sites": [["Ca", "2a", 0, 0, 0], ["Te", "2d", 0.5, 0, 0.5], ["O", "4e", 0.1986, 0.1478, 0.3987], ["O", "4e", 0.3727, 0.7478, 0.7113]], "relaxed_in": "r²SCAN", "starting_structure": "a calculated one from the Alexandria database"}, "ground_state": {"method": "r²SCAN", "program": "dft", "energy_above_hull_meV_per_atom": 30, "magnetic_order": "none"}, "notes_on_the_results": {"notes": ["Without the coupling, neither edge is a threefold level that lies clear of the other bands, so no split-off energy is given.", "The remaining notes are on the crystal's structure and ground state.", "The crystal lies 30 meV per atom above another structure of this formula, one from the Materials Project in space group Pbcn."]}, "run_times": {"this_property": ["r²SCAN+SOC single point with band energies (12 atoms, 60 k-points, with a search for the band edges over many further k-points): 12 s on 16 vCPUs (AMD EPYC)."]}}